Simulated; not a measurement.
{"formula": "CuInTe2", "space_group": "P-4m2", "property": "Bader charges", "method": {"name": "r²SCAN+rVV10, with Bader's analysis of the density", "program": "our DFT code", "known_error": "In our tests on over 100 crystals, our DFT code's and VASP's mean charges of an element differed by 0.01 e in the median, and by about 0.3 e at most, in perchlorates, where our DFT code's match a calculation with all the electrons."}, "notes": ["A Bader charge is not an oxidation state: in a salt it's usually smaller, and in an alloy it also counts how the atoms share the space.", "Our own script averages the atoms' charges, and gives any maximum of the density on a bond between two like atoms of a non-metal or metalloid to those atoms.", "The values leave out spin–orbit coupling.", "The remaining notes are on the crystal's structure and ground state.", "The ground state's two gaps alone don't show whether spin–orbit coupling has inverted the bands.", "r²SCAN+rVV10 puts Cu's and Ag's filled d levels too high, so such a compound's gap is typically 0.6 to 1.1 eV too narrow, and can close.", "With spin–orbit coupling a gap in r²SCAN+rVV10 is usually too narrow, unless the bands are inverted, so it needn't be nearer the real one than the gap without."], "structure": {"cell": {"a": 4.39, "c": 6.194}, "sites": [["Cu", "1a", 0, 0, 0], ["In", "1c", 0.5, 0.5, 0.5], ["Te", "2g", 0, 0.5, 0.217]], "relaxed_in": "r²SCAN+rVV10", "starting_structure": "a calculated one from the Materials Project"}, "values": {"mean_charges_e": {"Cu": 0.21, "In": 0.8, "Te": -0.51}, "mean_basin_volumes_Å3": {"Cu": 17.2, "In": 24.6, "Te": 38.8}}, "ground_state": {"method": "r²SCAN+rVV10", "program": "our DFT code", "energy_above_hull_meV_per_atom": 0, "magnetic_order": "none"}, "run_times": {"this_property": ["Our DFT code, r²SCAN+rVV10 single point with Bader charges (4 atoms, 288 k-points): 11 s on 4 vCPUs (AMD EPYC)."]}}